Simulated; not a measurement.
{"formula": "Sr2Pd4CuSi3", "space_group": "P-4m2", "property": "relaxed structure and formation energy", "method": {"name": "r²SCAN", "program": "dft", "known_error": "On alloys and other crystals with few anions or none in our tests, it missed measured formation enthalpies by 0.05 eV per atom and volumes by 1.5% on average. Its competing phases and elements may have used any of our builds. Put on one zero, their energies agreed within 0.13 meV per atom in nine of ten, but about one magnetic run in fifty ended in another state."}, "notes": ["A learned potential took the relaxation's first steps, and DFT finished it. No distortion of lower symmetry was looked for, except any that an order of spins or orbitals brings, so the crystal may be unstable against one.", "The hull is built from a list of measured and predicted phases of these elements, in the same method. Most of those were relaxed by a learned potential and then loosely by DFT, which in a few left the potential's cell as it was.", "In our tests the cohesive energies of 22 transition metals missed by 0.4 eV per atom on average, and a compound carries its elements' errors in proportion.", "The states at the Fermi level are averaged over about 0.1 eV.", "A label such as Pd1 counts that element's sites, in the structure's order.", "The formation energy is relative to fcc Sr (ferromagnetic in r²SCAN, unlike the real metal; the moments lower that metal by about 8 meV per Sr atom), fcc Pd (ferromagnetic in r²SCAN, unlike the real metal; the moments lower that metal by about 10 meV per Pd atom), fcc Cu and diamond Si.", "Our list of phases has no other structure of this formula, so none was compared."], "values": {"formation_energy_eV_per_atom": -0.666, "energy_above_hull_meV_per_atom": 46, "cohesive_energy_eV_per_atom": 4.45, "band_gap_eV": 0.0, "states_at_fermi_level_per_eV_per_atom": 0.48, "unenhanced_sommerfeld_coefficient_mJ_per_K2_per_mol_of_atoms": 1.14, "density_g_per_cm3": 6.72, "volume_Å3_per_atom": 18.49, "magnetic_order": "none", "dimensions_of_bonding": 3, "is_polar": false, "nearest_neighbours_Å": {"Pd–Si": 2.46, "Pd–Cu": 2.52, "Sr–Cu": 3.24}, "neighbours": {"Sr": "2 Cu at 3.24 Å, 6 Si (2 at 3.24 and 4 at 3.33 Å) and 8 Pd (4 at 3.25 and 4 at 3.34 Å) [1 more Si at 3.75 Å]", "Pd1 and Pd2": "4 Si at 2.47 Å, 4 Pd at 3.05 Å and 4 Sr at 3.34 Å", "Pd3": "3 Si (1 at 2.46 and 2 at 2.52 Å), 2 Cu at 2.52 Å and 4 Sr at 3.25 Å", "Cu": "4 Pd at 2.52 Å, 4 Si at 3.05 Å and 4 Sr at 3.24 Å", "Si1": "4 Pd at 2.52 Å, 4 Cu at 3.05 Å and 4 Sr at 3.24 Å [distorted cuboctahedron]", "Si2": "5 Pd (1 at 2.46 and 4 at 2.47 Å) and 4 Sr at 3.33 Å [1 more Sr at 3.75 Å]"}, "shortest_distances_of_other_pairs_Å": {"Si–Si": 3.89}, "lowest_mixture_of_other_formulas": [{"formula": "SrPd3Si2", "space_group": "Imm2", "share_of_atoms": 0.6, "formation_energy_eV_per_atom": -0.782, "structure_is_by_analogy": true}, {"formula": "SrPdSi", "space_group": "P2_13", "share_of_atoms": 0.3, "formation_energy_eV_per_atom": -0.807, "structure_is_from": "the Materials Project"}, {"formula": "Cu", "share_of_atoms": 0.1}], "energy_above_that_mixture_meV_per_atom": 46}, "structure": {"cell": {"a": 4.316, "c": 9.926}, "sites": [["Sr", "2g", 0, 0.5, 0.2563], ["Pd", "1a", 0, 0, 0], ["Pd", "1b", 0.5, 0.5, 0], ["Pd", "2g", 0, 0.5, 0.631], ["Cu", "1c", 0.5, 0.5, 0.5], ["Si", "1d", 0, 0, 0.5], ["Si", "2g", 0, 0.5, 0.8783]], "relaxed_in": "r²SCAN", "before_relaxation": {"source": "a calculated one from the Alexandria database", "space_group": "P-4m2", "cell": {"a": 4.365, "c": 9.949}, "sites": [["Sr", "2g", 0, 0.5, 0.256], ["Pd", "1a", 0, 0, 0], ["Pd", "1b", 0.5, 0.5, 0], ["Pd", "2g", 0, 0.5, 0.6323], ["Cu", "1c", 0.5, 0.5, 0.5], ["Si", "1d", 0, 0, 0.5], ["Si", "2g", 0, 0.5, 0.88]]}}, "notes_on_the_results": {"notes": ["No lower state came from starting with parallel or opposed spins."]}, "run_times": {"relaxation_and_ground_state": ["The learned potential PET-MAD, first guess at the structure, which DFT may not use (10 atoms): 9 s on 4 vCPUs (AMD EPYC).", "r²SCAN single point, 12 runs (10 atoms): from 10 s (196 k-points, light settings) to 32 s (192 k-points, spin-polarised, light settings) on 4 vCPUs (AMD EPYC), summing to 4.0 min.", "r²SCAN single point, 2 runs (20 atoms, spin-polarised, light settings): 19 s (98 k-points) and 33 s (128 k-points) on 16 vCPUs (AMD EPYC).", "r²SCAN relaxation (10 atoms, 196 k-points, 5 steps): 16 s on 4 vCPUs (AMD EPYC).", "r²SCAN relaxation (10 atoms, 486 k-points, 4 steps): 11 s on 16 vCPUs (AMD EPYC).", "r²SCAN single point with band energies (10 atoms, 256 k-points, bands at 126 k-points): 17 s on 16 vCPUs (AMD EPYC).", "Together these used 39 vCPU-minutes."]}}